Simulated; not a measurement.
{"formula": "K3Ce2YS6", "space_group": "C2/m", "property": "orbital make-up of the electronic states", "method": {"name": "r²SCAN+rVV10, with Löwdin's projections of the states", "program": "our DFT code", "known_error": "In our tests on 61 crystals, our DFT code and VASP agreed within 0.05 eV on a centre and 1 point on a share nine times in ten, but another choice of orbitals often changes a share by 10 to 60% of itself, and typically moves a centre by 0.1 eV, or by 0.3 for an early metal's d and 0.7 for a metal's p."}, "notes": ["Our DFT code projects the states on free atoms' orbitals, made orthogonal by Löwdin's method, and our own script averages over energy, so counts and shares are approximate.", "A shell's centre is the mean energy of the middle 80% of its filled states, over all its element's atoms, and its marks are the means around their 10% and 90% points. Its count includes its share of the bonds, so a formally empty shell has one too.", "Energies are from the valence-band top, and states are counted down to −12 eV, or −17 for K 3p, Ce 5d, Y 4d and S 3p. A shell may have gaps between its marks, so its centre is a mean and needn't be a level. Weight in a distant band can pull a mark far out, and the centre too.", "The shares of the highest filled and the lowest empty state are means over any states that are degenerate with them. Those within 0.3 eV can differ, since a flatter band nearby can outweigh that state.", "The rest of the states lies in shells that aren't named, such as most elements' outer s, or in no orbital, as between the atoms. Most metals' empty p shells aren't projected on, so their neighbours' counts and shares take in part of that weight.", "The d shells of Ce and Y are wide enough to take in part of the neighbours' states, so their weight in the filled states can be too high.", "These states are calculated without spin–orbit coupling, which would split Ce 4f.", "The remaining notes are on the crystal's structure and ground state.", "r²SCAN leaves the 4f electron of trivalent Ce at the Fermi level, which can make an insulator a metal. A partly filled 4f shell has several states in r²SCAN, and a calculation can end in one that is up to 0.1 eV per atom above the lowest.", "Beside the open 4f shell of trivalent Ce, Eu or Yb, the gap in r²SCAN+rVV10 usually opens at the 4f levels, and was 4 to 8 times too narrow in our tests on five oxides.", "r²SCAN+rVV10 can choose the wrong magnetic order, or give one to a crystal that really has none."], "caution": "The crystal's structure or ground state is in some doubt; see the notes after the results.", "structure": {"cell": {"a": 7.197, "b": 12.466, "c": 7.647, "beta": 108.3}, "sites": [["K", "2a", 0, 0, 0], ["K", "4g", 0, 0.3322, 0], ["Ce", "4h", 0, 0.1666, 0.5], ["Y", "2d", 0, 0.5, 0.5], ["S", "4i", 0.2456, 0, 0.7081], ["S", "8j", 0.2313, 0.3381, 0.708]], "relaxed_in": "r²SCAN+rVV10", "starting_structure": "a calculated one from the Alexandria database"}, "values": {"filled_shells": {"K 3p": {"electrons_per_atom": 6.0, "centre_eV": -14.54, "lower_mark_eV": -14.7, "upper_mark_eV": -14.3}, "Ce 5d": {"electrons_per_atom": 1.7, "centre_eV": null, "lower_mark_eV": null, "upper_mark_eV": -2.9}, "Ce 4f": {"electrons_per_atom": 1.2, "centre_eV": -0.34, "lower_mark_eV": -2.6, "upper_mark_eV": 0.0}, "Y 4d": {"electrons_per_atom": 1.7, "centre_eV": null, "lower_mark_eV": null, "upper_mark_eV": -2.9}, "S 3p": {"electrons_per_atom": 4.9, "centre_eV": -3.17, "lower_mark_eV": -4.1, "upper_mark_eV": -2.4}}, "shares_within_0.3_eV_of_the_valence_band_top_percent": {"Ce 4f": 99}, "shares_within_0.3_eV_of_the_conduction_band_bottom_percent": {"Ce 4f": 77, "Ce 5d": 11, "Y 4d": 6, "S 3p": 2, "the rest": 4}, "shares_of_the_highest_filled_state_percent": {"Ce 4f": 100}, "shares_of_the_lowest_empty_state_percent": {"Ce 5d": 52, "Y 4d": 23, "S 3p": 7, "the rest": 17}, "other_spins_edge_below_the_valence_band_top_eV": 2.06, "other_spins_edge_above_the_conduction_band_bottom_eV": 0.12, "top_and_bottom_have_opposite_spins": false}, "ground_state": {"method": "r²SCAN+rVV10", "program": "our DFT code", "energy_above_hull_meV_per_atom": 4, "magnetic_order": "ferromagnetic", "kind_of_order_is_decided_in_this_method": false}, "notes_on_the_results": {"notes": ["Part of Ce 5d lies far down, among the s bands, which pull its lower mark down to −12.8 eV, and can pull its centre too, which comes out at −4.56 eV, so neither is given as a value.", "Part of Y 4d lies far down, among the s bands, which pull its lower mark down to −12.5 eV, and can pull its centre too, which comes out at −4.38 eV, so neither is given as a value.", "The highest energy at which K 3p holds most of the states is −14.39 eV, and the next band begins 0.95 eV above that.", "The remaining notes are on the crystal's structure and ground state.", "The magnetic order is undecided, since the lowest states are too close to rank with confidence.", "The gap depends on the order: in r²SCAN+rVV10 and on the same k-points, another state, with opposed spins and no net moment, has a gap that is 0.10 eV wider."]}, "run_times": {"this_property": ["Our DFT code, r²SCAN+rVV10 single point with density of states (12 atoms, 100 k-points, 800-point k-mesh for the density of states, spin-polarised): 1.8 min on 16 vCPUs (Intel Xeon)."]}}